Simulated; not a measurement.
{"formula": "Sr5CaAl2O8F2", "space_group": "Fmm2", "property": "point defect", "of": {"defect": "Mg on Al's site"}, "method": {"name": "HSE06 supercell at one k-point, with the atoms held where r²SCAN left them after a search in PBEsol, and corrected for its size", "program": "VASP 6.6.1, with our DFT code for the band gap and the permittivities, and pydefect 0.10.1 for the correction", "known_error": "Only two deep acceptors' levels were checked, which were 0.06 and 0.13 eV deeper than measured; it binds localised holes less deeply than our study in r²SCAN, by up to 2 eV in the widest gaps."}, "notes": ["Charges from +1 to −1 were calculated, in a supercell of 72 atoms whose images lie 9.5 Å apart. There, at one mean-value k-point, away from Γ, VASP relaxed twelve defect structures with PBEsol, and then, with r²SCAN, the best at each charge that the defect held. A relaxation stops, often at its first step in the second functional, once it is predicted to gain under 4 meV more in the first or 8 meV in the second, and that gain is counted. One that runs out of steps may have up to 50 meV left. The size correction (after Kumagai and Oba) uses a static permittivity of 16.1 to 17.1 by axis.", "Only the nearest neighbours are listed, so longer bonds may be left out.", "The remaining notes are on the crystal's structure and ground state.", "The gap in r²SCAN is typically 20 to 30% too narrow, by our tests."], "caution": "Some of these results are doubtful; see the notes after them.", "values": {"host_band_gap_eV": 5.99, "stable_charges": [0, -1], "further_charges_may_be_stable": true, "transition_levels": [{"charges": "0/-1", "above_valence_band_eV": 0.87, "below_conduction_band_eV": 5.12}]}, "structure": {"cell": {"a": 9.514, "b": 11.077, "c": 9.41}, "sites": [["Sr", "4a", 0, 0, 0], ["Sr", "8b", 0.25, 0.25, 0.0903], ["Sr", "8d", 0.1678, 0, 0.3359], ["Ca", "4a", 0, 0, 0.6623], ["Al", "8c", 0, 0.2497, 0.3366], ["O", "8c", 0, 0.1471, 0.4831], ["O", "8c", 0, 0.1466, 0.1934], ["O", "16e", 0.1418, 0.1473, 0.8327], ["F", "8d", 0.2441, 0, 0.5872]], "relaxed_in": "r²SCAN", "starting_structure": "a calculated one from the Materials Project"}, "ground_state": {"method": "r²SCAN", "program": "our DFT code", "energy_above_hull_meV_per_atom": 9, "magnetic_order": "none"}, "notes_on_the_results": {"notes": ["VASP then ran HSE06 on two of the defect's structures and on the perfect cell, with the atoms held. Those are the states that were stable in r²SCAN or might become so, and the hybrid hasn't tested any other charge. The valence-band top is the perfect cell's highest level, moved by r²SCAN's step from its k-point to the true top, and the gap of 6.0 eV is HSE06's by our DFT code.", "As the Fermi level rises through the gap, the defect's charge goes from 0 to −1. (0/−1) lies 0.87 eV above the valence-band top and 5.12 eV below the conduction-band bottom. No positive state was found to be stable in the gap (but no starting structure put a second hole into the first one's distortion).", "Counting from the valence-band top, the study from r²SCAN's energies, in the same gap, has (0/−1) at 1.43 eV. That study's energy at a charge of 0 isn't plain r²SCAN's, whose self-interaction tends to spread a carrier. The trapped hole's energy is taken from its orbital, as calculated in the same structure without that carrier.", "At a charge of −1, it has 4 O at 1.90 to 1.93 Å, where Al had 4 O at 1.77 Å. At a charge of 0, with one unpaired electron and 93% of the atoms' spin on two O, it has 4 O at 1.88 to 1.91 Å, where Al had 4 O at 1.77 Å.", "With self-interaction taken out, the study in r²SCAN traps a hole 1.43 eV from the valence-band top, at a charge of 0. Methods can differ by half an eV or more on such a carrier, even on one structure.", "HSE06 often makes so wide a gap too narrow, by a few tenths of an eV or, in the widest, by over 2 eV, so levels may lie further from one edge or both than is given, and one just inside the true gap may be missed."]}, "run_times": {"this_property": ["Our DFT code, r²SCAN single point (18 atoms, 36 k-points): 14 s on 4 vCPUs (Intel Xeon).", "Our DFT code, HSE06 single point with band energies (18 atoms, 3×3×3 k-mesh, bands at 2 k-points): 69 s on 16 vCPUs (Intel Xeon).", "Our DFT code, r²SCAN single point with band energies (18 atoms, 75 k-points, bands at 4 k-points): 16 s on 4 vCPUs (Intel Xeon).", "Our DFT code, r²SCAN DFPT Γ-point phonons, permittivity and Born charges with their ground state (18 atoms, 36 k-points, further k-points of its own for the field's response): 35 s on 16 vCPUs (AMD EPYC).", "pydefect, finite-size charge corrections, 21 runs: 2 to 4 s each on 4 vCPUs (AMD EPYC), summing to 60 s.", "Its runs, timed or not, include those on the perfect crystal, and the semilocal search for the defect's structures."]}}